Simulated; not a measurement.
{"formula": "MnAsO4", "space_group": "P2_1/c", "property": "effective masses", "method": {"name": "r²SCAN+U without spin–orbit coupling or phonons, as the bare bands' conductivity masses, averaged over each edge's carriers at 300 K", "program": "The DFT code and BoltzTraP2 26.3.1"}, "notes": ["A carrier's mass is the harmonic mean over directions.", "The distance to the next band is the least at one k-point, among the states within 0.1 eV of the edge.", "A density-of-states mass is that of one band with both spins which would hold as many carriers.", "The moments are held in their order, which a real crystal may have lost at 300 K. Another order, even of nearly the same energy, can halve or double a heavy mass.", "These masses can depend strongly on the U, and with the same U two codes differed by a quarter in one of our tests. Real carriers in such a crystal may hop as small polarons, which are left out.", "Coordinates of k are in the reciprocal axes of the conventional cell.", "The remaining notes are on the crystal's structure and ground state.", "In our tests on oxides, the gap in r²SCAN with a U missed measured ones by 0.5 eV on average, and was about as often too wide as too narrow.", "r²SCAN+U can choose the wrong magnetic order, or give one to a crystal that really has none."], "caution": "Some of these results are doubtful; see the notes after them.", "structure": {"cell": {"a": 4.806, "b": 8.964, "c": 7.993, "beta": 122.96}, "sites": [["Mn", "2a", 0, 0, 0], ["Mn", "2d", 0.5, 0, 0.5], ["As", "4e", 0.1825, 0.18, 0.7186], ["O", "4e", 0.1438, 0.1303, 0.2273], ["O", "4e", 0.1734, 0.6238, 0.9871], ["O", "4e", 0.2458, 0.1225, 0.9367], ["O", "4e", 0.4871, 0.6209, 0.7858]], "relaxed_in": "r²SCAN+U (U = 1.7 eV on Mn)", "starting_structure": "a measured one from the Crystallography Open Database"}, "values": {"electron_mass_mₑ": 1.2, "electron_masses_by_direction_mₑ": {"at 19° from c": 0.71, "along b": 1.0, "at 19° from the normal to the bc plane": 7.8}, "electron_density_of_states_mass_mₑ": 1.1, "effective_density_of_conduction_states_at_300_K_per_cm3": 2.9e+19, "conduction_bottom_at": "Γ", "distance_to_the_next_conduction_band_of_its_spin_eV": 0.38, "distance_to_the_conduction_bottom_of_the_other_spin_eV": 1.76, "hole_mass_mₑ": 4.5, "hole_masses_by_direction_mₑ": {"at 14° from the normal to the bc plane": 3.3, "along b": 3.8, "at 14° from c": 10}, "hole_density_of_states_mass_mₑ": 3.6, "effective_density_of_valence_states_at_300_K_per_cm3": 1.7e+20, "valence_top_at": "zone-boundary point k = (0.5, 0, 0)", "distance_to_the_next_valence_band_of_its_spin_eV": 0.0, "distance_to_the_valence_top_of_the_other_spin_eV": 0.96}, "ground_state": {"method": "r²SCAN+U", "program": "dft", "energy_above_hull_meV_per_atom": 0, "magnetic_order": "ferromagnetic"}, "notes_on_the_results": {"notes": ["The gap of these bands, 1.38 eV, is well under HSE06's, 2.89, but HSE06 can overstate the gaps of such compounds, so either may be the nearer."], "on_the_method": {"known_error": "We have no test on magnets or on bands as narrow as its holes', whose masses depend strongly on the functional and the U, and whose real carriers often hop as small polarons."}}, "run_times": {"this_property": ["r²SCAN+U single point with band energies, 5 runs (24 atoms, 160 k-points, spin-polarised): from 29 s (bands at 63 k-points) to 62 s (bands at 320 k-points) on 16 vCPUs, summing to 4.1 min.", "BoltzTraP2, band interpolation and Boltzmann transport (24 atoms, 5 bands, 566 irreducible k-points): 7 s on 4 vCPUs (AMD EPYC).", "Together these used 66 vCPU-minutes."]}}